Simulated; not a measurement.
{"formula": "SrMnO3", "space_group": "C222_1", "property": "effective masses", "method": {"name": "r²SCAN+U without spin–orbit coupling or phonons, as the bare bands' conductivity masses, averaged over each edge's carriers at 300 K", "program": "The DFT code and BoltzTraP2 26.3.1"}, "notes": ["A carrier's mass is the harmonic mean over directions.", "The distance to the next band is the least at one k-point, among the states within 0.1 eV of the edge.", "The moments are held in their order, which a real crystal may have lost at 300 K. Another order, even of nearly the same energy, can halve or double a heavy mass.", "These masses can depend strongly on the U, and with the same U two codes differed by a quarter in one of our tests. Real carriers in such a crystal may hop as small polarons, which are left out.", "The remaining notes are on the crystal's structure and ground state.", "In our tests on oxides, the gap in r²SCAN with a U missed measured ones by 0.5 eV on average, and was about as often too wide as too narrow.", "r²SCAN+U can choose the wrong magnetic order, or give one to a crystal that really has none."], "caution": "Some of these results are doubtful; see the notes after them.", "values": {"electron_mass_mₑ": 3.3, "electron_masses_by_direction_mₑ": {"along c": 2.3, "along a": 4.2, "along b": 4.3}, "electron_density_of_states_mass_mₑ": 5.2, "effective_density_of_conduction_states_at_300_K_per_cm3": 3e+20, "conduction_bottom_at": "Γ", "distance_to_the_next_conduction_band_of_its_spin_eV": 0.0, "hole_mass_mₑ": 2.1, "hole_masses_by_direction_mₑ": {"along b": 1.6, "along a": 1.8, "along c": 3.4}, "hole_density_of_states_mass_mₑ": 2.0, "effective_density_of_valence_states_at_300_K_per_cm3": 6.8e+19, "valence_top_at": "Γ", "distance_to_the_next_valence_band_of_its_spin_eV": 0.12}, "structure": {"cell": {"a": 5.452, "b": 9.434, "c": 9.085}, "sites": [["Sr", "4a", 0.0167, 0, 0], ["Sr", "4b", 0, 0.3359, 0.25], ["Mn", "8c", 0.0156, 0.3329, 0.887], ["O", "4a", 0.5344, 0, 0], ["O", "4b", 0, 0.8193, 0.25], ["O", "8c", 0.2153, 0.2498, 0.4867], ["O", "8c", 0.227, 0.4086, 0.7382]], "relaxed_in": "r²SCAN+U (U = 1.7 eV on Mn)", "starting_structure": "a calculated one from the Materials Project"}, "ground_state": {"method": "r²SCAN+U", "program": "dft", "energy_above_hull_meV_per_atom": 0, "magnetic_order": "antiferromagnetic"}, "notes_on_the_results": {"on_the_method": {"known_error": "We have no test on magnets or on bands as narrow as its electrons', whose masses depend strongly on the functional and the U, and whose real carriers often hop as small polarons."}}, "run_times": {"this_property": ["r²SCAN+U single point with band energies, 5 runs (20 atoms, 180 k-points, spin-polarised): from 53 s (bands at 86 k-points) to 1.9 min (bands at 320 k-points) on 16 vCPUs (AMD EPYC), summing to 7.1 min.", "BoltzTraP2, band interpolation and Boltzmann transport (20 atoms, 22 bands, 558 irreducible k-points): 13 s on 4 vCPUs (AMD EPYC).", "Together these used 1.9 vCPU-hours."]}}